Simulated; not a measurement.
{"formula": "La4InBiN", "space_group": "Cmcm", "property": "plasma frequency and Fermi velocity", "method": {"name": "r²SCAN+rVV10", "program": "The DFT code and BoltzTraP2 26.3.1", "known_error": "In our tests on 28 metals, its plasma frequencies missed the measured ones by 13% in the median and were mostly too high, most of all in the magnets Fe and FeSn, at 1.7 and 2.6 times the measured."}, "notes": ["BoltzTraP2 interpolated the bands from 606 irreducible k-points. The sums over the Fermi surface are at 300 K, without spin–orbit coupling. The plasma frequency is Drude's, unscreened. All electrons are taken to have one mean free path λ, which isn't calculated. Correlations that make electrons heavier are left out.", "These are the figures of the magnetic order that is given, and can change much with that order."], "caution": "The crystal's structure or ground state is in some doubt; see the notes after the results.", "structure": {"cell": {"a": 6.953, "b": 17.659, "c": 6.937}, "sites": [["La", "4c", 0, 0.069, 0.25], ["La", "4c", 0, 0.4131, 0.25], ["La", "8d", 0.25, 0.25, 0], ["In", "4c", 0, 0.8871, 0.25], ["Bi", "4c", 0, 0.6091, 0.25], ["N", "4c", 0, 0.2784, 0.25]], "relaxed_in": "r²SCAN+rVV10", "starting_structure": "a calculated one from the Alexandria database"}, "values": {"plasma_frequency_eV": 1.77, "rms_fermi_velocity_1e5_m_per_s": 2.23, "resistivity_times_mean_free_path_1e-16_ohm_m2": 39.3, "lowest_plasma_frequency_eV": 1.56, "highest_plasma_frequency_eV": 2.1, "resistivity_times_mean_free_path_along_best_axis_1e-16_ohm_m2": 28.6, "resistivity_times_mean_free_path_along_worst_axis_1e-16_ohm_m2": 50.8, "spin_polarisation_of_current_percent": 0}, "ground_state": {"method": "r²SCAN+rVV10", "program": "dft", "energy_above_hull_meV_per_atom": 99, "magnetic_order": "ferromagnetic", "kind_of_order_is_decided_in_this_method": false}, "notes_on_the_results": {"notes": ["The plasma frequency is 2.10 eV along c, 1.59 along a and 1.56 along b, with a root mean square of 1.77.", "The resistivity times λ is 28.6 × 10⁻¹⁶ Ω m² along c, 45.9 along b and 50.8 along a, with a harmonic mean of 39.3.", "The mean plasma frequency is 1.25 eV for the majority spin and 1.25 eV for the minority spin, which add in squares. In these sums the two spins have 0.54 and 0.19 states per eV and atom, with root-mean-square velocities of 1.83 and 3.13 × 10⁵ m/s. With one relaxation time, the current's spin polarisation is 0%.", "The remaining notes are on the crystal's structure and ground state.", "The crystal's relaxation moved far from the starting structure.", "The magnetic order is undecided, since the lowest states are too close to rank with confidence. DFT often gives a metal weak moments that the real one lacks, so this one's may not be real."]}, "run_times": {"this_property": ["r²SCAN+rVV10 single point with band energies, 7 runs (14 atoms, 200 k-points, spin-polarised): from 38 s (bands at 42 k-points) to 3.5 min (bands at 320 k-points) on 16 vCPUs, summing to 10 min.", "BoltzTraP2, band interpolation and Boltzmann transport, 4 runs (14 atoms): from 4 s (17 bands, 42 irreducible k-points) to 6 s (17 bands, 240 irreducible k-points) on 4 vCPUs (Intel Xeon), summing to 19 s.", "Together these used 2.7 vCPU-hours."]}}